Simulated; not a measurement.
{"formula": "YCu5", "space_group": "P6/mmm", "property": "Bader charges", "method": {"name": "r²SCAN, with Bader's analysis of the density", "program": "our DFT code", "known_error": "In our tests on over 100 crystals, our DFT code's and VASP's mean charges of an element differed by 0.01 e in the median, and by about 0.3 e at most, in perchlorates, where our DFT code's match a calculation with all the electrons."}, "notes": ["Sites are numbered by element in the order of the structure's list, and are given only where an element's atoms differ by 0.05 e or more.", "A Bader charge is not an oxidation state: in a salt it's usually smaller, and in an alloy it also counts how the atoms share the space.", "Our own script averages the atoms' charges, and gives any maximum of the density on a bond between two like atoms of a non-metal or metalloid to those atoms.", "Electrons between the atoms, as in an electride, count as an atom's unless the density has a maximum there."], "caution": "The crystal's structure or ground state is in some doubt; see the notes after the results.", "structure": {"cell": {"a": 4.999, "c": 4.032}, "sites": [["Y", "1a", 0, 0, 0], ["Cu", "2c", "1/3", "2/3", 0], ["Cu", "3g", 0.5, 0, 0.5]], "relaxed_in": "r²SCAN", "starting_structure": "a measured one from the Crystallography Open Database"}, "values": {"mean_charges_e": {"Y": 1.75, "Cu": -0.35}, "charges_of_unlike_sites_e": {"Cu1": -0.39, "Cu2": -0.32}, "mean_basin_volumes_Å3": {"Y": 15.2, "Cu": 14.4}}, "ground_state": {"method": "r²SCAN", "program": "our DFT code", "energy_above_hull_meV_per_atom": 0, "magnetic_order": "none"}, "notes_on_the_results": {"notes": ["The remaining notes are on the crystal's structure and ground state.", "Learned potentials relaxed some other structures of this formula and put them higher, and DFT didn't calculate them, so one may still be lower."]}, "run_times": {"this_property": ["Our DFT code, r²SCAN single point with Bader charges (6 atoms, 1,200 k-points): 8 s on 4 vCPUs (AMD EPYC)."]}}